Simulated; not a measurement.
{"formula": "CmPoBr", "space_group": "P4/nmm", "property": "magnetic ground state among collinear orders", "method": {"name": "r²SCAN+rVV10", "program": "dft", "known_error": "On compounds of Ce, Yb and the actinides in our tests, it told rightly whether a magnet has a net moment or is an antiferromagnet in 29 of 41, and gave moments to 30 of 43 that have no magnetic order."}, "notes": ["The moments are spins alone, and a site's is that within a sphere whose radius is about 0.4 of its atom's shortest bond.", "The values with spin–orbit coupling rest on a further run, with no atom moved and the spins started along c. All the others leave it out.", "Nearly all the compounds of Cm and Po from which the hull is built are copies of like elements' compounds, so a missing competing phase is likelier than usual.", "Without spin–orbit coupling, the gap in r²SCAN+rVV10 of a compound of Pb, Bi or Po can be far wider than the real one, as it is in PbTe and Bi₂Te₃.", "With spin–orbit coupling a gap in r²SCAN+rVV10 is usually too narrow, so it needn't be nearer the real one than the gap without."], "caution": "Some of these results are doubtful; see the notes after them.", "structure": {"origin_choice": 2, "cell": {"a": 4.609, "c": 8.392}, "sites": [["Cm", "2c", 0.25, 0.25, 0.2449], ["Po", "2c", 0.25, 0.25, 0.6345], ["Br", "2a", 0.75, 0.25, 0]], "relaxed_in": "r²SCAN+rVV10", "starting_structure": "a guess, made by putting other elements into another crystal's structure, with its cell estimated from like compounds, by learned potentials and a fit to DFT's volumes"}, "values": {"magnetic_order": "ferromagnetic", "kind_of_order_is_decided_in_this_method": false, "net_moment_μB_per_formula_unit": 7.0, "magnetisation_T": 0.92, "site_moments_μB": {"Cm": 6.86, "Po": -0.06}, "with_spin_orbit": {"sizes_of_spin_moments_μB": {"Cm": 6.7}, "net_spin_moment_μB_per_formula_unit": 6.85}, "without_it_on_the_same_k_points": {"sizes_of_spin_moments_μB": {"Cm": 6.86}, "net_spin_moment_μB_per_formula_unit": 7.0}, "list_of_orders": [{"order": "parallel spins", "energy_meV_per_magnetic_atom": 0}, {"order": "spins opposed in half of the Cm–Cm pairs at 4.61 Å, half at 5.25 Å and half at 5.38 Å", "energy_meV_per_magnetic_atom": 0.6}, {"order": "spins opposed in all of the Cm–Cm pairs at 4.61 Å, half at 5.25 Å and half at 5.38 Å", "energy_meV_per_magnetic_atom": 1.6}, {"order": "spins opposed in none of the Cm–Cm pairs at 4.61 Å, none at 5.25 Å and all at 5.38 Å", "energy_meV_per_magnetic_atom": 2.6}]}, "ground_state": {"method": "r²SCAN+rVV10", "program": "dft", "energy_above_hull_meV_per_atom": 45}, "notes_on_the_results": {"notes": ["By their coarse meshes of k-points, the list's energies can be several meV off.", "The magnetic order is undecided, since the lowest states are too close to rank with confidence. One of them has opposed spins and no net moment, and the values are for another.", "This is the lowest state found from six collinear starts. The list's distances and energies, per Cm, are from rougher runs with fewer k-points, on the structure relaxed from parallel spins. With the full k-points, and relaxed only where that promised a gain, the best other state of short period (spins opposed in all of the pairs at 4.61 Å, half at 5.25 Å and half at 5.38 Å) lies 1.9 meV per Cm higher. An order that turns over less often, as with two layers up and two down, or unevenly, as with one spin in four, lies closer to parallel spins, at +0.8 meV per Cm with the full k-points, but isn't counted as the best other state. The gap depends on the order: in r²SCAN+rVV10 and on the same k-points, another state, with opposed spins and no net moment, has a gap that is 0.43 eV wider. The list leaves out further states, from +4.2 up."]}}